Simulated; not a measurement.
{"formula": "IrTeSe4", "space_group": "C2/m", "property": "orbital make-up of the electronic states", "method": {"name": "r²SCAN+rVV10, with Löwdin's projections of the states", "program": "our DFT code", "known_error": "In our tests on 61 crystals, our DFT code and VASP agreed within 0.05 eV on a centre and 1 point on a share nine times in ten, but another choice of orbitals often changes a share by 10 to 60% of itself, and typically moves a centre by 0.1 eV, or by 0.3 for an early metal's d and 0.7 for a metal's p."}, "notes": ["Our DFT code projects the states on free atoms' orbitals, made orthogonal by Löwdin's method, and our own script averages over energy, so counts and shares are approximate.", "A shell's centre is the mean energy of the middle 80% of its filled states, over all its element's atoms, and its marks are the means around their 10% and 90% points. Its count includes its share of the bonds, so a formally empty shell has one too.", "Energies are from the Fermi level, and states are counted down to −12 eV, or −17 for Te 5s, Te 5p and Se 4p. A shell may have gaps between its marks, so its centre is a mean and needn't be a level. Weight in a distant band can pull a mark far out, and the centre too.", "Densities of states are of both spins, and are converged to about 5%, except beside narrow peaks and in dips. Those at the Fermi level are averaged over about 0.1 eV, so beside a steep edge they take in its tail.", "The rest of the states lies in shells that aren't named, such as most elements' outer s, or in no orbital, as between the atoms. Most metals' empty p shells aren't projected on, so their neighbours' counts and shares take in part of that weight.", "These states are calculated without spin–orbit coupling, which would split Ir 5d, Se 4p and Te 5p."], "values": {"filled_shells": {"Ir 5d": {"electrons_per_atom": 7.7, "centre_eV": -3.17, "lower_mark_eV": -5.5, "upper_mark_eV": -1.1}, "Te 5s": {"electrons_per_atom": 1.9, "centre_eV": -12.22, "lower_mark_eV": -15.7, "upper_mark_eV": -5.1}, "Te 5p": {"electrons_per_atom": 3.3, "centre_eV": null, "lower_mark_eV": null, "upper_mark_eV": -2.0}, "Se 4p": {"electrons_per_atom": 4.3, "centre_eV": -3.66, "lower_mark_eV": -6.5, "upper_mark_eV": -1.0}}, "states_at_the_fermi_level_per_eV_per_atom": 0.36, "mean_states_per_eV_per_atom_in_ranges_from_the_fermi_level": {"−1.5 to 0 eV": 0.49, "−0.3 to 0 eV": 0.35, "0 to 0.3 eV": 0.39, "0 to 1.5 eV": 0.38}, "shares_at_the_fermi_level_percent": {"Se 4p": 61, "Ir 5d": 22, "Te 5s": 7, "Te 5p": 7, "the rest": 4}, "states_at_the_fermi_level_per_eV_per_atom_of_its_element": {"Ir 5d": 0.46, "Te 5s": 0.15, "Te 5p": 0.15, "Se 4p": 0.32}}, "structure": {"cell": {"a": 12.429, "b": 3.784, "c": 6.773, "beta": 119.91}, "sites": [["Ir", "2a", 0, 0, 0], ["Te", "2d", 0, 0.5, 0.5], ["Se", "4i", 0.1395, 0, 0.8334], ["Se", "4i", 0.3753, 0, 0.7413]], "relaxed_in": "r²SCAN+rVV10", "starting_structure": "a calculated one from the Alexandria database"}, "ground_state": {"method": "r²SCAN+rVV10", "program": "our DFT code", "energy_above_hull_meV_per_atom": 56, "magnetic_order": "none"}, "notes_on_the_results": {"notes": ["Part of Te 5p lies far down, among the s bands, which pull its lower mark down to −11.1 eV, and can pull its centre too, which comes out at −5.16 eV, so neither is given as a value.", "Within 1.5 eV of the Fermi level the density of states, per eV and atom and averaged over about 0.1 eV, is highest (0.69) at the lower end of that range. Within 1.5 eV of the Fermi level it is lowest (0.067) at +0.60 eV."]}, "run_times": {"this_property": ["Our DFT code, r²SCAN+rVV10 single point with density of states (6 atoms, 600 k-points, 3,564-point k-mesh for the density of states): 34 s on 16 vCPUs (AMD EPYC)."]}}